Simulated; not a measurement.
{"formula": "La2Rh4GaP3", "space_group": "P-4m2", "property": "plasma frequency and Fermi velocity", "method": {"name": "r²SCAN", "program": "The DFT code and BoltzTraP2 26.3.1", "known_error": "In our tests on 28 metals, its plasma frequencies missed the measured ones by 13% in the median and were mostly too high, most of all in the magnets Fe and FeSn, at 1.7 and 2.6 times the measured."}, "notes": ["BoltzTraP2 interpolated the bands from 720 irreducible k-points. The sums over the Fermi surface are at 300 K, without spin–orbit coupling. The plasma frequency is Drude's, unscreened. All electrons are taken to have one mean free path λ, which isn't calculated. Correlations that make electrons heavier are left out."], "values": {"plasma_frequency_eV": 3.33, "rms_fermi_velocity_1e5_m_per_s": 3.29, "resistivity_times_mean_free_path_1e-16_ohm_m2": 16.1, "lowest_plasma_frequency_eV": 1.87, "highest_plasma_frequency_eV": 3.85, "resistivity_times_mean_free_path_along_best_axis_1e-16_ohm_m2": 12.1, "resistivity_times_mean_free_path_along_worst_axis_1e-16_ohm_m2": 45.6}, "structure": {"cell": {"a": 4.158, "c": 9.957}, "sites": [["La", "2g", 0, 0.5, 0.253], ["Rh", "1a", 0, 0, 0], ["Rh", "1b", 0.5, 0.5, 0], ["Rh", "2g", 0, 0.5, 0.6296], ["Ga", "1c", 0.5, 0.5, 0.5], ["P", "1d", 0, 0, 0.5], ["P", "2g", 0, 0.5, 0.8673]], "relaxed_in": "r²SCAN", "starting_structure": "a calculated one from the Alexandria database"}, "ground_state": {"method": "r²SCAN", "program": "dft", "energy_above_hull_meV_per_atom": 64, "magnetic_order": "none"}, "notes_on_the_results": {"notes": ["The plasma frequency is 3.85 eV in the ab plane and 1.87 along c, with a root mean square of 3.33. On their own k-mesh, these sums have 0.67 states per eV and atom at the Fermi level.", "The resistivity times λ is 12.1 × 10⁻¹⁶ Ω m² in the ab plane and 45.6 along c, with a harmonic mean of 16.1."]}, "run_times": {"this_property": ["r²SCAN single point with band energies (10 atoms, 256 k-points, bands at 56 k-points): 25 s on 4 vCPUs (AMD EPYC).", "r²SCAN single point with band energies, 6 runs (10 atoms, 256 k-points): from 8 s (bands at 126 k-points) to 28 s (bands at 720 k-points) on 16 vCPUs (AMD EPYC), summing to 2.1 min.", "BoltzTraP2, band interpolation and Boltzmann transport, 4 runs (10 atoms, 8 bands): from 2 s (56 irreducible k-points) to 6 s (720 irreducible k-points) on 4 vCPUs (AMD EPYC), summing to 14 s.", "Together these used 36 vCPU-minutes."]}}